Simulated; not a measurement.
{"material": "amorphous Al₀.₅Sc₀.₅O₁.₂₉N₀.₁₄ on GaN", "family": "amorphous insulators on GaN and silicon carbide", "design": {"channel": "GaN", "host": "Sc", "guest": "Al", "share": 0.5, "nitrogen": 0.1}, "what": "one periodic stack of amorphous Al₀.₅Sc₀.₅O₁.₂₉N₀.₁₄ and GaN(0001), with two interfaces", "formula": "Al25Ga120Sc25H18N128O72", "method": "Quenched from the melt with the learned potential PET-MAD, and partly relaxed in r²SCAN with the channel's inner planes held. The barriers use this stack's line-up, HSE06 edges for the channel, and dielectric-dependent PBE0 edges for the vibrating glass. The channel is two mirrored halves, whose backs are capped with hydrogen and face each other across a gap.", "check_against_measurements": {"summary": "Barriers for holes were compared with 18 photoemission values from three groups, mostly of simple oxides on GaN. A change of insulator within one group's values was 0.63 eV off, against 1.03 eV for predicting no change, but among the metal oxides alone it was hardly better than predicting no change. Barriers for electrons failed the same check (1.6 eV off, no better than no change), and oxynitrides, the interface's own dipole and the other properties are unchecked.", "properties": {"barrier for holes": {"bar": "missed, with an error in a change of 0.63 eV, where 0.5 was allowed and predicting no change gives 1.03", "least_change_taken_as_resolved": "0.65 eV"}}, "failed": {"barrier for electrons": "an error in a change of 1.63 eV, against a bar of 0.50 and 1.60 for predicting no change"}}, "known_limit": "Against 12 measured cases on GaN and SiC, ten of this method's conduction edges were within about 0.8 eV, as often high as low. MgO's was about 3 eV too low, and that of an oxide of Al and Ti 1.5 eV too high. So a change in the barrier for electrons between insulators was no better than predicting none.", "caveats": ["By our own rule, a cell is partly crystallised if its cations' strongest Bragg peak is over half a perfect crystal's. Glassy ones have 0.15 to 0.4 of it, and some lie between.", "The hybrid's gaps of these glasses can miss those of real films by about 2 eV either way. Silica's is 9.9 eV against a measured 8.9 (Afanas'ev and Stesmans, 2000), and MgO's barriers on GaN are 2.3 eV for holes and 0.1 for electrons, against a measured 1.2 and 2.8 (Supardan and colleagues, 2019)."], "against_photoemission": "This very pair wasn't compared. In the check's Al₂O₃ on GaN, the insulator's conduction edge over the channel's valence edge is 0.13 eV above the median of 3 series of measurements (whose values span 0.8 eV), and the barrier for holes is within 0.1 eV of the median of 2 series of measurements (whose values span 0.8 eV). In the check's Al₀.₆₄Ti₀.₃₆O₁.₆₈ on GaN, the insulator's conduction edge over the channel's valence edge is 1.55 eV above one group's measured value, and the barrier for holes is 0.66 eV above one group's measured value. Nitrogen moves the valence edge, and this design may miss by another amount.", "quench_ps": 13.8, "partly_crystallised": false, "strongest_bragg_peak_of_the_cations": 0.274, "barriers_ev": {"electrons": 2.628, "holes": -0.028}, "r2scan_gap_at_one_k_point_ev": 1.104, "largest_force_left_ev_angstrom": 0.081, "structure_from_learned_potential": {"lattice_angstrom": [[9.567, 5.524, 0.0], [-9.567, 5.524, 0.0], [0.0, 0.0, 45.956]], "sites_fractional": [["Ga", 0.0036, 0.5053, 0.6083], ["Ga", 0.1656, 0.8303, 0.6109], ["Ga", 0.0009, 0.9983, 0.6099], ["Ga", 0.1674, 0.3321, 0.6088], ["Ga", 0.332, 0.6692, 0.6107], ["Ga", 0.3325, 0.1659, 0.6109], ["Ga", 0.4983, 0.5005, 0.6111], ["Ga", 0.6634, 0.831, 0.611], ["Ga", 0.4981, 0.9973, 0.6123], ["Ga", 0.6667, 0.3339, 0.6031], ["Ga", 0.8328, 0.6693, 0.6106], ["Ga", 0.8425, 0.172, 0.6131], ["N", 0.1685, 0.6694, 0.5952], ["N", 0.3333, 0.9989, 0.5972], ["N", 0.1678, 0.1654, 0.5958], ["N", 0.3332, 0.5018, 0.5967], ["N", 0.4991, 0.8345, 0.5964], ["N", 0.4995, 0.334, 0.5962], ["N", 0.6646, 0.6651, 0.5963], ["N", 0.8323, 0.0017, 0.5981], ["N", 0.6704, 0.1664, 0.5991], ["N", 0.8328, 0.5019, 0.5961], ["N", 0.0011, 0.8328, 0.5964], ["N", 0.0006, 0.3351, 0.5961], ["Ga", 0.1679, 0.6679, 0.5534], ["Ga", 0.3333, 0.9994, 0.5546], ["Ga", 0.1669, 0.1661, 0.5537], ["Ga", 0.3335, 0.5008, 0.5541], ["Ga", 0.4995, 0.833, 0.5542], ["Ga", 0.498, 0.3335, 0.5532], ["Ga", 0.6662, 0.6666, 0.5541], ["Ga", 0.8329, 0.9998, 0.5547], ["Ga", 0.6674, 0.1642, 0.554], ["Ga", 0.8349, 0.5024, 0.5529], ["Ga", 0.0008, 0.8335, 0.554], ["Ga", 0.9999, 0.333, 0.5538], ["N", 0.0, 0.5, 0.5401], ["N", 0.1667, 0.8333, 0.5401], ["N", 0.0, 0.0, 0.5401], ["N", 0.1667, 0.3333, 0.5401], ["N", 0.3333, 0.6667, 0.5401], ["N", 0.3333, 0.1667, 0.5401], ["N", 0.5, 0.5, 0.5401], ["N", 0.6667, 0.8333, 0.5401], ["N", 0.5, 0.0, 0.5401], ["N", 0.6667, 0.3333, 0.5401], ["N", 0.8333, 0.6667, 0.5401], ["N", 0.8333, 0.1667, 0.5401], ["Ga", 0.0, 0.5, 0.4975], ["Ga", 0.1667, 0.8333, 0.4975], ["Ga", 0.0, 0.0, 0.4975], ["Ga", 0.1667, 0.3333, 0.4975], ["Ga", 0.3333, 0.6667, 0.4975], ["Ga", 0.3333, 0.1667, 0.4975], ["Ga", 0.5, 0.5, 0.4975], ["Ga", 0.6667, 0.8333, 0.4975], ["Ga", 0.5, 0.0, 0.4975], ["Ga", 0.6667, 0.3333, 0.4975], ["Ga", 0.8333, 0.6667, 0.4975], ["Ga", 0.8333, 0.1667, 0.4975], ["N", 0.1667, 0.6667, 0.4836], ["N", 0.3333, 1.0, 0.4836], ["N", 0.1667, 0.1667, 0.4836], ["N", 0.3333, 0.5, 0.4836], ["N", 0.5, 0.8333, 0.4836], ["N", 0.5, 0.3333, 0.4836], ["N", 0.6667, 0.6667, 0.4836], ["N", 0.8333, 1.0, 0.4836], ["N", 0.6667, 0.1667, 0.4836], ["N", 0.8333, 0.5, 0.4836], ["N", 0.0, 0.8333, 0.4836], ["N", 1.0, 0.3333, 0.4836], ["Ga", 0.1667, 0.6667, 0.441], ["Ga", 0.3333, 1.0, 0.441], ["Ga", 0.1667, 0.1667, 0.441], ["Ga", 0.3333, 0.5, 0.441], ["Ga", 0.5, 0.8333, 0.441], ["Ga", 0.5, 0.3333, 0.441], ["Ga", 0.6667, 0.6667, 0.441], ["Ga", 0.8333, 1.0, 0.441], ["Ga", 0.6667, 0.1667, 0.441], ["Ga", 0.8333, 0.5, 0.441], ["Ga", 0.0, 0.8333, 0.441], ["Ga", 1.0, 0.3333, 0.441], ["N", 0.0, 0.5, 0.4271], ["N", 0.1667, 0.8333, 0.4271], ["N", 0.0, 0.0, 0.4271], ["N", 0.1667, 0.3333, 0.4271], ["N", 0.3333, 0.6667, 0.4271], ["N", 0.3333, 0.1667, 0.4271], ["N", 0.5, 0.5, 0.4271], ["N", 0.6667, 0.8333, 0.4271], ["N", 0.5, 0.0, 0.4271], ["N", 0.6667, 0.3333, 0.4271], ["N", 0.8333, 0.6667, 0.4271], ["N", 0.8333, 0.1667, 0.4271], ["Ga", 0.0, 0.5, 0.3845], ["Ga", 0.1667, 0.8333, 0.3845], ["Ga", 0.0, 0.0, 0.3845], ["Ga", 0.1667, 0.3333, 0.3845], ["Ga", 0.3333, 0.6667, 0.3845], ["Ga", 0.3333, 0.1667, 0.3845], ["Ga", 0.5, 0.5, 0.3845], ["Ga", 0.6667, 0.8333, 0.3845], ["Ga", 0.5, 0.0, 0.3845], ["Ga", 0.6667, 0.3333, 0.3845], ["Ga", 0.8333, 0.6667, 0.3845], ["Ga", 0.8333, 0.1667, 0.3845], ["N", 0.1667, 0.6667, 0.3705], ["N", 0.3333, 1.0, 0.3705], ["N", 0.1667, 0.1667, 0.3705], ["N", 0.3333, 0.5, 0.3705], ["N", 0.5, 0.8333, 0.3705], ["N", 0.5, 0.3333, 0.3705], ["N", 0.6667, 0.6667, 0.3705], ["N", 0.8333, 1.0, 0.3705], ["N", 0.6667, 0.1667, 0.3705], ["N", 0.8333, 0.5, 0.3705], ["N", 0.0, 0.8333, 0.3705], ["N", 1.0, 0.3333, 0.3705], ["H", 0.3333, 1.0, 0.3484], ["H", 0.1667, 0.1667, 0.3484], ["H", 0.3333, 0.5, 0.3484], ["H", 0.5, 0.8333, 0.3484], ["H", 0.6667, 0.6667, 0.3484], ["H", 0.6667, 0.1667, 0.3484], ["H", 0.8333, 0.5, 0.3484], ["H", 0.0, 0.8333, 0.3484], ["H", 1.0, 0.3333, 0.3484], ["Ga", 0.0029, 0.4968, 0.999], ["Ga", 0.1688, 0.8342, 0.9976], ["Ga", 0.0007, 0.9982, 0.9977], ["Ga", 0.1679, 0.3296, 0.0009], ["Ga", 0.3393, 0.6656, 0.999], ["Ga", 0.3302, 0.1597, 0.0021], ["Ga", 0.5004, 0.5005, 0.0029], ["Ga", 0.6707, 0.8304, 0.9994], ["Ga", 0.5034, 0.998, 0.0011], ["Ga", 0.6702, 0.3328, 0.0038], ["Ga", 0.8361, 0.6588, 0.0004], ["Ga", 0.8378, 0.1691, 0.0009], ["N", 0.1712, 0.6677, 0.0116], ["N", 0.3354, 0.9959, 0.0142], ["N", 0.1644, 0.1598, 0.0143], ["N", 0.3335, 0.4995, 0.0146], ["N", 0.5054, 0.832, 0.0138], ["N", 0.4988, 0.3307, 0.0141], ["N", 0.6713, 0.6651, 0.0145], ["N", 0.835, 0.9986, 0.0128], ["N", 0.6676, 0.1642, 0.0151], ["N", 0.838, 0.4977, 0.015], ["N", 0.0019, 0.8309, 0.0128], ["N", 0.0026, 0.3335, 0.0151], ["Ga", 0.1673, 0.6671, 0.0553], ["Ga", 0.3333, 0.9988, 0.0566], ["Ga", 0.1653, 0.1652, 0.0566], ["Ga", 0.3325, 0.5001, 0.0569], ["Ga", 0.5008, 0.8328, 0.0564], ["Ga", 0.4995, 0.333, 0.0571], ["Ga", 0.668, 0.6673, 0.0569], ["Ga", 0.8339, 0.9997, 0.056], ["Ga", 0.6669, 0.1657, 0.0572], ["Ga", 0.8351, 0.5007, 0.0572], ["Ga", 0.0011, 0.8337, 0.0557], ["Ga", 0.0002, 0.3337, 0.0568], ["N", 0.0, 0.5, 0.0704], ["N", 0.1667, 0.8333, 0.0704], ["N", 0.0, 0.0, 0.0704], ["N", 0.1667, 0.3333, 0.0704], ["N", 0.3333, 0.6667, 0.0704], ["N", 0.3333, 0.1667, 0.0704], ["N", 0.5, 0.5, 0.0704], ["N", 0.6667, 0.8333, 0.0704], ["N", 0.5, 0.0, 0.0704], ["N", 0.6667, 0.3333, 0.0704], ["N", 0.8333, 0.6667, 0.0704], ["N", 0.8333, 0.1667, 0.0704], ["Ga", 0.0, 0.5, 0.113], ["Ga", 0.1667, 0.8333, 0.113], ["Ga", 0.0, 0.0, 0.113], ["Ga", 0.1667, 0.3333, 0.113], ["Ga", 0.3333, 0.6667, 0.113], ["Ga", 0.3333, 0.1667, 0.113], ["Ga", 0.5, 0.5, 0.113], ["Ga", 0.6667, 0.8333, 0.113], ["Ga", 0.5, 0.0, 0.113], ["Ga", 0.6667, 0.3333, 0.113], ["Ga", 0.8333, 0.6667, 0.113], ["Ga", 0.8333, 0.1667, 0.113], ["N", 0.1667, 0.6667, 0.127], ["N", 0.3333, 1.0, 0.127], ["N", 0.1667, 0.1667, 0.127], ["N", 0.3333, 0.5, 0.127], ["N", 0.5, 0.8333, 0.127], ["N", 0.5, 0.3333, 0.127], ["N", 0.6667, 0.6667, 0.127], ["N", 0.8333, 1.0, 0.127], ["N", 0.6667, 0.1667, 0.127], ["N", 0.8333, 0.5, 0.127], ["N", 0.0, 0.8333, 0.127], ["N", 1.0, 0.3333, 0.127], ["Ga", 0.1667, 0.6667, 0.1695], ["Ga", 0.3333, 1.0, 0.1695], ["Ga", 0.1667, 0.1667, 0.1695], ["Ga", 0.3333, 0.5, 0.1695], ["Ga", 0.5, 0.8333, 0.1695], ["Ga", 0.5, 0.3333, 0.1695], ["Ga", 0.6667, 0.6667, 0.1695], ["Ga", 0.8333, 1.0, 0.1695], ["Ga", 0.6667, 0.1667, 0.1695], ["Ga", 0.8333, 0.5, 0.1695], ["Ga", 0.0, 0.8333, 0.1695], ["Ga", 1.0, 0.3333, 0.1695], ["N", 0.0, 0.5, 0.1835], ["N", 0.1667, 0.8333, 0.1835], ["N", 0.0, 0.0, 0.1835], ["N", 0.1667, 0.3333, 0.1835], ["N", 0.3333, 0.6667, 0.1835], ["N", 0.3333, 0.1667, 0.1835], ["N", 0.5, 0.5, 0.1835], ["N", 0.6667, 0.8333, 0.1835], ["N", 0.5, 0.0, 0.1835], ["N", 0.6667, 0.3333, 0.1835], ["N", 0.8333, 0.6667, 0.1835], ["N", 0.8333, 0.1667, 0.1835], ["Ga", 0.0, 0.5, 0.2261], ["Ga", 0.1667, 0.8333, 0.2261], ["Ga", 0.0, 0.0, 0.2261], ["Ga", 0.1667, 0.3333, 0.2261], ["Ga", 0.3333, 0.6667, 0.2261], ["Ga", 0.3333, 0.1667, 0.2261], ["Ga", 0.5, 0.5, 0.2261], ["Ga", 0.6667, 0.8333, 0.2261], ["Ga", 0.5, 0.0, 0.2261], ["Ga", 0.6667, 0.3333, 0.2261], ["Ga", 0.8333, 0.6667, 0.2261], ["Ga", 0.8333, 0.1667, 0.2261], ["N", 0.1667, 0.6667, 0.24], ["N", 0.3333, 1.0, 0.24], ["N", 0.1667, 0.1667, 0.24], ["N", 0.3333, 0.5, 0.24], ["N", 0.5, 0.8333, 0.24], ["N", 0.5, 0.3333, 0.24], ["N", 0.6667, 0.6667, 0.24], ["N", 0.8333, 1.0, 0.24], ["N", 0.6667, 0.1667, 0.24], ["N", 0.8333, 0.5, 0.24], ["N", 0.0, 0.8333, 0.24], ["N", 1.0, 0.3333, 0.24], ["H", 0.3333, 1.0, 0.2622], ["H", 0.1667, 0.1667, 0.2622], ["H", 0.3333, 0.5, 0.2622], ["H", 0.5, 0.8333, 0.2622], ["H", 0.6667, 0.6667, 0.2622], ["H", 0.6667, 0.1667, 0.2622], ["H", 0.8333, 0.5, 0.2622], ["H", 0.0, 0.8333, 0.2622], ["H", 1.0, 0.3333, 0.2622], ["O", 0.6334, 0.8631, 0.8692], ["O", 0.4958, 0.5014, 0.962], ["O", 0.3397, 0.4942, 0.8065], ["Sc", 0.6587, 0.1663, 0.7011], ["Sc", 0.0279, 0.3338, 0.9374], ["Al", 0.5786, 0.4995, 0.8882], ["Al", 0.2667, 0.2907, 0.8959], ["O", 0.1981, 0.869, 0.9573], ["O", 0.0439, 0.1329, 0.7995], ["Sc", 0.666, 0.6615, 0.6742], ["Sc", 0.5641, 0.0092, 0.7621], ["Al", 0.7865, 0.8847, 0.8494], ["N", 0.8214, 0.48, 0.8185], ["Al", 0.33, 0.644, 0.8239], ["O", 0.4821, 0.4849, 0.6512], ["O", 0.9929, 0.6531, 0.6986], ["O", 0.4484, 0.0418, 0.8507], ["Sc", 0.3033, 0.4893, 0.6736], ["Al", 0.7194, 0.5665, 0.8276], ["N", 0.4713, 0.7832, 0.7518], ["O", 0.3669, 0.5759, 0.8585], ["O", 0.0385, 0.826, 0.7519], ["O", 0.6652, 0.6973, 0.7452], ["N", 0.6741, 0.2338, 0.9119], ["N", 0.3567, 0.9663, 0.7602], ["Sc", 0.2043, 0.998, 0.7421], ["O", 0.5416, 0.6273, 0.9067], ["O", 0.1923, 0.3964, 0.9047], ["O", 0.2532, 0.2744, 0.8572], ["O", 0.4806, 0.6465, 0.6965], ["O", 0.0092, 0.0076, 0.6501], ["O", 0.9063, 0.1698, 0.9072], ["Al", 0.967, 0.3838, 0.6712], ["O", 0.8186, 0.3576, 0.6904], ["Al", 0.3786, 0.4015, 0.8327], ["Al", 0.0308, 0.1605, 0.6662], ["O", 0.9778, 0.9611, 0.9577], ["O", 0.7881, 0.7202, 0.8519], ["Sc", 0.3823, 0.0713, 0.8062], ["Sc", 0.7421, 0.3438, 0.7744], ["N", 0.4499, 0.3299, 0.9034], ["O", 0.3103, 0.8069, 0.6984], ["Al", 0.5109, 0.6512, 0.9445], ["Al", 0.8783, 0.1067, 0.7924], ["O", 0.1989, 0.9652, 0.8291], ["Al", 0.8128, 0.5025, 0.7061], ["N", 0.3311, 0.99, 0.9073], ["O", 0.6775, 0.7899, 0.9582], ["O", 0.1527, 0.3129, 0.9624], ["Al", 0.2298, 0.0246, 0.9352], ["Sc", 0.4989, 0.8302, 0.6763], ["Al", 0.838, 0.7956, 0.947], ["O", 0.0109, 0.1388, 0.7046], ["O", 0.0101, 0.5247, 0.6476], ["O", 0.9898, 0.4847, 0.959], ["O", 0.1645, 0.3151, 0.6488], ["Sc", 0.357, 0.8524, 0.9355], ["N", 0.76, 0.9597, 0.8168], ["O", 0.523, 0.0094, 0.96], ["O", 0.6299, 0.8012, 0.6499], ["Sc", 0.6388, 0.7999, 0.7866], ["Sc", 0.0491, 0.6233, 0.8288], ["O", 0.864, 0.2631, 0.7964], ["O", 0.0929, 0.3342, 0.7494], ["Al", 0.4936, 0.6462, 0.7349], ["O", 0.2957, 0.3357, 0.6987], ["O", 0.6787, 0.1974, 0.7428], ["O", 0.5795, 0.1061, 0.8], ["Sc", 0.6064, 0.9939, 0.835], ["O", 0.1773, 0.6032, 0.8017], ["Al", 0.4815, 0.7142, 0.882], ["O", 0.8323, 0.6869, 0.6498], ["Sc", 0.817, 0.967, 0.7203], ["Sc", 0.9657, 0.0327, 0.9056], ["Al", 0.8798, 0.71, 0.8827], ["O", 0.653, 0.4846, 0.6941], ["O", 0.314, 0.6673, 0.6512], ["O", 0.2569, 0.1998, 0.7499], ["O", 0.3581, 0.1691, 0.65], ["O", 0.13, 0.4902, 0.689], ["O", 0.3864, 0.6915, 0.9592], ["Sc", 0.4909, 0.332, 0.9463], ["Sc", 0.8355, 0.4718, 0.9323], ["O", 0.6648, 0.3262, 0.9627], ["Sc", 0.2126, 0.5057, 0.7681], ["O", 0.0261, 0.448, 0.8482], ["O", 0.4861, 0.8, 0.8142], ["O", 0.4942, 0.9861, 0.6524], ["O", 0.8342, 0.6435, 0.9594], ["Al", 0.8248, 0.2553, 0.8909], ["O", 0.7633, 0.2044, 0.8552], ["O", 0.3565, 0.7333, 0.9026], ["O", 0.7742, 0.9997, 0.7613], ["O", 0.6606, 0.984, 0.7021], ["O", 0.6984, 0.6483, 0.7968], ["O", 0.8268, 0.1886, 0.9614], ["O", 0.4805, 0.163, 0.6979], ["O", 0.3826, 0.4814, 0.751], ["Al", 0.3926, 0.3423, 0.7704], ["O", 0.0369, 0.7286, 0.871], ["O", 0.1676, 0.1187, 0.9123], ["O", 0.898, 0.2093, 0.6543], ["O", 0.3326, 0.1588, 0.9613], ["O", 0.1594, 0.6441, 0.7453], ["O", 0.5738, 0.395, 0.7678], ["O", 0.1702, 0.9755, 0.6988], ["Al", 0.3198, 0.7988, 0.7398], ["Sc", 0.4941, 0.1631, 0.8878], ["Sc", 0.2479, 0.8849, 0.8658], ["Al", 0.704, 0.5765, 0.7618], ["Al", 0.1661, 0.2622, 0.7272], ["Sc", 0.9939, 0.8367, 0.677], ["O", 0.5555, 0.474, 0.8488], ["Al", 0.015, 0.6679, 0.7401], ["Sc", 0.3297, 0.9987, 0.6746], ["O", 0.9559, 0.4307, 0.9042], ["O", 0.1602, 0.8158, 0.6518], ["Sc", 0.4559, 0.3216, 0.6818], ["O", 0.2467, 0.7165, 0.85], ["O", 0.7534, 0.5455, 0.8984], ["O", 0.8729, 0.8204, 0.9097], ["O", 0.8268, 0.8208, 0.6973], ["Al", 0.8618, 0.3401, 0.8302], ["Al", 0.6687, 0.1683, 0.9481], ["N", 0.8328, 0.5276, 0.7466], ["Sc", 0.123, 0.1003, 0.8323], ["Al", 0.1559, 0.6642, 0.674], ["O", 0.9588, 0.0005, 0.8628], ["O", 0.3646, 0.259, 0.8068], ["Sc", 0.169, 0.5366, 0.8809]]}, "structure_after_r2scan": {"lattice_angstrom": [[9.567, 5.524, 0.0], [-9.567, 5.524, 0.0], [0.0, 0.0, 45.956]], "sites_fractional": [["Ga", 0.003, 0.5086, 0.6087], ["Ga", 0.1641, 0.834, 0.611], ["Ga", 0.0, 0.0024, 0.6105], ["Ga", 0.1667, 0.3355, 0.609], ["Ga", 0.3318, 0.6731, 0.6102], ["Ga", 0.3313, 0.1689, 0.6108], ["Ga", 0.4972, 0.504, 0.6112], ["Ga", 0.6624, 0.8347, 0.6112], ["Ga", 0.4968, 0.0002, 0.6123], ["Ga", 0.6658, 0.337, 0.6035], ["Ga", 0.8315, 0.6733, 0.6111], ["Ga", 0.8423, 0.1767, 0.6138], ["N", 0.1673, 0.6727, 0.5952], ["N", 0.3323, 0.002, 0.597], ["N", 0.1666, 0.1688, 0.5958], ["N", 0.3322, 0.505, 0.5966], ["N", 0.4985, 0.8378, 0.5962], ["N", 0.4989, 0.3372, 0.5962], ["N", 0.6635, 0.6685, 0.5963], ["N", 0.8318, 0.0057, 0.5982], ["N", 0.6699, 0.1695, 0.5989], ["N", 0.8323, 0.5053, 0.5964], ["N", 0.9998, 0.8367, 0.5964], ["N", 0.9999, 0.3387, 0.5961], ["Ga", 0.1678, 0.6683, 0.5536], ["Ga", 0.3329, 0.9996, 0.5547], ["Ga", 0.1665, 0.1664, 0.5539], ["Ga", 0.3333, 0.5011, 0.5542], ["Ga", 0.4997, 0.8336, 0.5543], ["Ga", 0.4978, 0.3339, 0.5534], ["Ga", 0.6661, 0.667, 0.5544], ["Ga", 0.8329, 0.0006, 0.5551], ["Ga", 0.6673, 0.1645, 0.5543], ["Ga", 0.8349, 0.5028, 0.5534], ["Ga", 0.0006, 0.8341, 0.5543], ["Ga", 0.9998, 0.3334, 0.5541], ["N", 0.0, 0.5, 0.5401], ["N", 0.1667, 0.8333, 0.5401], ["N", 0.0, 0.0, 0.5401], ["N", 0.1667, 0.3333, 0.5401], ["N", 0.3333, 0.6667, 0.5401], ["N", 0.3333, 0.1667, 0.5401], ["N", 0.5, 0.5, 0.5401], ["N", 0.6667, 0.8333, 0.5401], ["N", 0.5, 0.0, 0.5401], ["N", 0.6667, 0.3333, 0.5401], ["N", 0.8333, 0.6667, 0.5401], ["N", 0.8333, 0.1667, 0.5401], ["Ga", 0.0, 0.5, 0.4975], ["Ga", 0.1667, 0.8333, 0.4975], ["Ga", 0.0, 0.0, 0.4975], ["Ga", 0.1667, 0.3333, 0.4975], ["Ga", 0.3333, 0.6667, 0.4975], ["Ga", 0.3333, 0.1667, 0.4975], ["Ga", 0.5, 0.5, 0.4975], ["Ga", 0.6667, 0.8333, 0.4975], ["Ga", 0.5, 0.0, 0.4975], ["Ga", 0.6667, 0.3333, 0.4975], ["Ga", 0.8333, 0.6667, 0.4975], ["Ga", 0.8333, 0.1667, 0.4975], ["N", 0.1667, 0.6667, 0.4836], ["N", 0.3333, 1.0, 0.4836], ["N", 0.1667, 0.1667, 0.4836], ["N", 0.3333, 0.5, 0.4836], ["N", 0.5, 0.8333, 0.4836], ["N", 0.5, 0.3333, 0.4836], ["N", 0.6667, 0.6667, 0.4836], ["N", 0.8333, 1.0, 0.4836], ["N", 0.6667, 0.1667, 0.4836], ["N", 0.8333, 0.5, 0.4836], ["N", 0.0, 0.8333, 0.4836], ["N", 1.0, 0.3333, 0.4836], ["Ga", 0.1667, 0.6667, 0.441], ["Ga", 0.3333, 1.0, 0.441], ["Ga", 0.1667, 0.1667, 0.441], ["Ga", 0.3333, 0.5, 0.441], ["Ga", 0.5, 0.8333, 0.441], ["Ga", 0.5, 0.3333, 0.441], ["Ga", 0.6667, 0.6667, 0.441], ["Ga", 0.8333, 1.0, 0.441], ["Ga", 0.6667, 0.1667, 0.441], ["Ga", 0.8333, 0.5, 0.441], ["Ga", 0.0, 0.8333, 0.441], ["Ga", 1.0, 0.3333, 0.441], ["N", 0.0, 0.5, 0.4271], ["N", 0.1667, 0.8333, 0.4271], ["N", 0.0, 0.0, 0.4271], ["N", 0.1667, 0.3333, 0.4271], ["N", 0.3333, 0.6667, 0.4271], ["N", 0.3333, 0.1667, 0.4271], ["N", 0.5, 0.5, 0.4271], ["N", 0.6667, 0.8333, 0.4271], ["N", 0.5, 0.0, 0.4271], ["N", 0.6667, 0.3333, 0.4271], ["N", 0.8333, 0.6667, 0.4271], ["N", 0.8333, 0.1667, 0.4271], ["Ga", 0.0, 0.5, 0.3845], ["Ga", 0.1667, 0.8333, 0.3845], ["Ga", 0.0, 0.0, 0.3845], ["Ga", 0.1667, 0.3333, 0.3845], ["Ga", 0.3333, 0.6667, 0.3845], ["Ga", 0.3333, 0.1667, 0.3845], ["Ga", 0.5, 0.5, 0.3845], ["Ga", 0.6667, 0.8333, 0.3845], ["Ga", 0.5, 0.0, 0.3845], ["Ga", 0.6667, 0.3333, 0.3845], ["Ga", 0.8333, 0.6667, 0.3845], ["Ga", 0.8333, 0.1667, 0.3845], ["N", 0.1667, 0.6667, 0.3705], ["N", 0.3333, 1.0, 0.3705], ["N", 0.1667, 0.1667, 0.3705], ["N", 0.3333, 0.5, 0.3705], ["N", 0.5, 0.8333, 0.3705], ["N", 0.5, 0.3333, 0.3705], ["N", 0.6667, 0.6667, 0.3705], ["N", 0.8333, 1.0, 0.3705], ["N", 0.6667, 0.1667, 0.3705], ["N", 0.8333, 0.5, 0.3705], ["N", 0.0, 0.8333, 0.3705], ["N", 1.0, 0.3333, 0.3705], ["H", 0.3333, 1.0, 0.3484], ["H", 0.1667, 0.1667, 0.3484], ["H", 0.3333, 0.5, 0.3484], ["H", 0.5, 0.8333, 0.3484], ["H", 0.6667, 0.6667, 0.3484], ["H", 0.6667, 0.1667, 0.3484], ["H", 0.8333, 0.5, 0.3484], ["H", 0.0, 0.8333, 0.3484], ["H", 1.0, 0.3333, 0.3484], ["Ga", 0.001, 0.4945, 0.9987], ["Ga", 0.167, 0.831, 0.9981], ["Ga", 0.0031, 0.9962, 0.9983], ["Ga", 0.165, 0.3278, 0.0004], ["Ga", 0.3394, 0.6646, 0.9982], ["Ga", 0.3283, 0.1576, 0.0019], ["Ga", 0.4996, 0.4983, 0.0021], ["Ga", 0.6706, 0.829, 0.999], ["Ga", 0.5006, 0.9956, 0.0008], ["Ga", 0.6685, 0.331, 0.0036], ["Ga", 0.8351, 0.6574, 0.0005], ["Ga", 0.8355, 0.1674, 0.0003], ["N", 0.1706, 0.6647, 0.0117], ["N", 0.3338, 0.9942, 0.0144], ["N", 0.1641, 0.1598, 0.0146], ["N", 0.3326, 0.4976, 0.0141], ["N", 0.5056, 0.831, 0.0136], ["N", 0.4973, 0.3289, 0.0142], ["N", 0.6698, 0.6634, 0.0143], ["N", 0.8357, 0.9973, 0.0122], ["N", 0.6657, 0.1622, 0.0151], ["N", 0.8364, 0.496, 0.015], ["N", 0.0007, 0.8282, 0.0136], ["N", 0.9999, 0.3312, 0.015], ["Ga", 0.1674, 0.6666, 0.0552], ["Ga", 0.3331, 0.9987, 0.0566], ["Ga", 0.1655, 0.1656, 0.0566], ["Ga", 0.3324, 0.5, 0.0564], ["Ga", 0.5008, 0.8328, 0.0561], ["Ga", 0.4991, 0.3327, 0.0569], ["Ga", 0.6676, 0.6669, 0.0566], ["Ga", 0.834, 0.9997, 0.0556], ["Ga", 0.6666, 0.1654, 0.057], ["Ga", 0.8349, 0.5004, 0.057], ["Ga", 0.0007, 0.8331, 0.056], ["Ga", 0.9998, 0.3335, 0.0566], ["N", 0.0, 0.5, 0.0704], ["N", 0.1667, 0.8333, 0.0704], ["N", 0.0, 0.0, 0.0704], ["N", 0.1667, 0.3333, 0.0704], ["N", 0.3333, 0.6667, 0.0704], ["N", 0.3333, 0.1667, 0.0704], ["N", 0.5, 0.5, 0.0704], ["N", 0.6667, 0.8333, 0.0704], ["N", 0.5, 0.0, 0.0704], ["N", 0.6667, 0.3333, 0.0704], ["N", 0.8333, 0.6667, 0.0704], ["N", 0.8333, 0.1667, 0.0704], ["Ga", 0.0, 0.5, 0.113], ["Ga", 0.1667, 0.8333, 0.113], ["Ga", 0.0, 0.0, 0.113], ["Ga", 0.1667, 0.3333, 0.113], ["Ga", 0.3333, 0.6667, 0.113], ["Ga", 0.3333, 0.1667, 0.113], ["Ga", 0.5, 0.5, 0.113], ["Ga", 0.6667, 0.8333, 0.113], ["Ga", 0.5, 0.0, 0.113], ["Ga", 0.6667, 0.3333, 0.113], ["Ga", 0.8333, 0.6667, 0.113], ["Ga", 0.8333, 0.1667, 0.113], ["N", 0.1667, 0.6667, 0.127], ["N", 0.3333, 1.0, 0.127], ["N", 0.1667, 0.1667, 0.127], ["N", 0.3333, 0.5, 0.127], ["N", 0.5, 0.8333, 0.127], ["N", 0.5, 0.3333, 0.127], ["N", 0.6667, 0.6667, 0.127], ["N", 0.8333, 1.0, 0.127], ["N", 0.6667, 0.1667, 0.127], ["N", 0.8333, 0.5, 0.127], ["N", 0.0, 0.8333, 0.127], ["N", 1.0, 0.3333, 0.127], ["Ga", 0.1667, 0.6667, 0.1695], ["Ga", 0.3333, 1.0, 0.1695], ["Ga", 0.1667, 0.1667, 0.1695], ["Ga", 0.3333, 0.5, 0.1695], ["Ga", 0.5, 0.8333, 0.1695], ["Ga", 0.5, 0.3333, 0.1695], ["Ga", 0.6667, 0.6667, 0.1695], ["Ga", 0.8333, 1.0, 0.1695], ["Ga", 0.6667, 0.1667, 0.1695], ["Ga", 0.8333, 0.5, 0.1695], ["Ga", 0.0, 0.8333, 0.1695], ["Ga", 1.0, 0.3333, 0.1695], ["N", 0.0, 0.5, 0.1835], ["N", 0.1667, 0.8333, 0.1835], ["N", 0.0, 0.0, 0.1835], ["N", 0.1667, 0.3333, 0.1835], ["N", 0.3333, 0.6667, 0.1835], ["N", 0.3333, 0.1667, 0.1835], ["N", 0.5, 0.5, 0.1835], ["N", 0.6667, 0.8333, 0.1835], ["N", 0.5, 0.0, 0.1835], ["N", 0.6667, 0.3333, 0.1835], ["N", 0.8333, 0.6667, 0.1835], ["N", 0.8333, 0.1667, 0.1835], ["Ga", 0.0, 0.5, 0.2261], ["Ga", 0.1667, 0.8333, 0.2261], ["Ga", 0.0, 0.0, 0.2261], ["Ga", 0.1667, 0.3333, 0.2261], ["Ga", 0.3333, 0.6667, 0.2261], ["Ga", 0.3333, 0.1667, 0.2261], ["Ga", 0.5, 0.5, 0.2261], ["Ga", 0.6667, 0.8333, 0.2261], ["Ga", 0.5, 0.0, 0.2261], ["Ga", 0.6667, 0.3333, 0.2261], ["Ga", 0.8333, 0.6667, 0.2261], ["Ga", 0.8333, 0.1667, 0.2261], ["N", 0.1667, 0.6667, 0.24], ["N", 0.3333, 1.0, 0.24], ["N", 0.1667, 0.1667, 0.24], ["N", 0.3333, 0.5, 0.24], ["N", 0.5, 0.8333, 0.24], ["N", 0.5, 0.3333, 0.24], ["N", 0.6667, 0.6667, 0.24], ["N", 0.8333, 1.0, 0.24], ["N", 0.6667, 0.1667, 0.24], ["N", 0.8333, 0.5, 0.24], ["N", 0.0, 0.8333, 0.24], ["N", 1.0, 0.3333, 0.24], ["H", 0.3333, 1.0, 0.2622], ["H", 0.1667, 0.1667, 0.2622], ["H", 0.3333, 0.5, 0.2622], ["H", 0.5, 0.8333, 0.2622], ["H", 0.6667, 0.6667, 0.2622], ["H", 0.6667, 0.1667, 0.2622], ["H", 0.8333, 0.5, 0.2622], ["H", 0.0, 0.8333, 0.2622], ["H", 1.0, 0.3333, 0.2622], ["O", 0.6157, 0.853, 0.8686], ["O", 0.4981, 0.4986, 0.9612], ["O", 0.3459, 0.4769, 0.8046], ["Sc", 0.6585, 0.1789, 0.7021], ["Sc", 0.0149, 0.3262, 0.9366], ["Al", 0.566, 0.4946, 0.8886], ["Al", 0.2495, 0.2862, 0.8965], ["O", 0.1899, 0.8601, 0.9583], ["O", 0.0253, 0.1363, 0.7989], ["Sc", 0.6605, 0.6695, 0.6747], ["Sc", 0.548, 0.0136, 0.7615], ["Al", 0.7675, 0.8761, 0.8479], ["N", 0.8037, 0.4765, 0.8184], ["Al", 0.3157, 0.6277, 0.8223], ["O", 0.4771, 0.4916, 0.651], ["O", 0.9704, 0.6664, 0.6999], ["O", 0.4279, 0.0284, 0.852], ["Sc", 0.3026, 0.4982, 0.6732], ["Al", 0.7033, 0.5649, 0.8274], ["N", 0.4468, 0.7899, 0.7501], ["O", 0.3494, 0.5615, 0.857], ["O", 0.0122, 0.8534, 0.7506], ["O", 0.6396, 0.6968, 0.7457], ["N", 0.6512, 0.2245, 0.9121], ["N", 0.3389, 0.9786, 0.7593], ["Sc", 0.1897, 0.0196, 0.7421], ["O", 0.5278, 0.6235, 0.906], ["O", 0.1762, 0.3937, 0.9046], ["O", 0.2319, 0.2657, 0.8582], ["O", 0.475, 0.6563, 0.6957], ["O", 0.0066, 0.017, 0.6503], ["O", 0.8854, 0.1624, 0.9062], ["Al", 0.9658, 0.3965, 0.6726], ["O", 0.8189, 0.3709, 0.692], ["Al", 0.3656, 0.3905, 0.8351], ["Al", 0.0291, 0.1697, 0.6668], ["O", 0.9977, 0.9549, 0.9583], ["O", 0.7718, 0.7141, 0.8526], ["Sc", 0.3608, 0.0634, 0.8058], ["Sc", 0.7245, 0.353, 0.7749], ["N", 0.4332, 0.3253, 0.9033], ["O", 0.3031, 0.8149, 0.6971], ["Al", 0.5138, 0.6507, 0.9442], ["Al", 0.8587, 0.107, 0.7923], ["O", 0.1794, 0.9536, 0.8293], ["Al", 0.8016, 0.5104, 0.7072], ["N", 0.3035, 0.9831, 0.9078], ["O", 0.684, 0.7902, 0.958], ["O", 0.1394, 0.3064, 0.9623], ["Al", 0.1963, 0.0136, 0.9372], ["Sc", 0.5002, 0.8433, 0.6769], ["Al", 0.8459, 0.7971, 0.9467], ["O", 0.0093, 0.1476, 0.7049], ["O", 0.0092, 0.5339, 0.6478], ["O", 0.9812, 0.4774, 0.9592], ["O", 0.1614, 0.3232, 0.6487], ["Sc", 0.3444, 0.8522, 0.9343], ["N", 0.7417, 0.9585, 0.8164], ["O", 0.5123, 0.006, 0.96], ["O", 0.6251, 0.8087, 0.6498], ["Sc", 0.6231, 0.8018, 0.7863], ["Sc", 0.0347, 0.6135, 0.8277], ["O", 0.8387, 0.2597, 0.796], ["O", 0.0639, 0.3444, 0.7454], ["Al", 0.4724, 0.6541, 0.7343], ["O", 0.289, 0.3423, 0.6982], ["O", 0.6639, 0.206, 0.7436], ["O", 0.5542, 0.0904, 0.8007], ["Sc", 0.5845, 0.9848, 0.8352], ["O", 0.1621, 0.5808, 0.8008], ["Al", 0.4613, 0.7039, 0.881], ["O", 0.8269, 0.6973, 0.6497], ["Sc", 0.8158, 0.9798, 0.721], ["Sc", 0.9496, 0.0295, 0.9012], ["Al", 0.8669, 0.7021, 0.8824], ["O", 0.644, 0.4893, 0.6935], ["O", 0.3118, 0.675, 0.6503], ["O", 0.2404, 0.2184, 0.7524], ["O", 0.352, 0.175, 0.6497], ["O", 0.1316, 0.5063, 0.6894], ["O", 0.3901, 0.692, 0.9588], ["Sc", 0.4805, 0.3208, 0.9452], ["Sc", 0.8264, 0.4697, 0.933], ["O", 0.6589, 0.3227, 0.963], ["Sc", 0.1825, 0.5234, 0.7611], ["O", 0.0044, 0.4381, 0.8478], ["O", 0.4689, 0.7861, 0.814], ["O", 0.4885, 0.9912, 0.6519], ["O", 0.8359, 0.6433, 0.9597], ["Al", 0.8027, 0.2484, 0.8907], ["O", 0.7402, 0.1993, 0.8551], ["O", 0.3366, 0.7283, 0.9007], ["O", 0.7553, 0.0019, 0.7611], ["O", 0.6602, 0.9971, 0.7018], ["O", 0.6889, 0.657, 0.7978], ["O", 0.8159, 0.1815, 0.961], ["O", 0.4789, 0.1715, 0.6968], ["O", 0.3474, 0.4885, 0.7482], ["Al", 0.3665, 0.3634, 0.7754], ["O", 0.0195, 0.7117, 0.8701], ["O", 0.1463, 0.1172, 0.9129], ["O", 0.8966, 0.2212, 0.6549], ["O", 0.3187, 0.1525, 0.9614], ["O", 0.1353, 0.6713, 0.7454], ["O", 0.5476, 0.4045, 0.7705], ["O", 0.1667, 0.985, 0.6988], ["Al", 0.3023, 0.8155, 0.7384], ["Sc", 0.4703, 0.1527, 0.8877], ["Sc", 0.2299, 0.8726, 0.8655], ["Al", 0.6805, 0.5799, 0.7628], ["Al", 0.1628, 0.2847, 0.7278], ["Sc", 0.9863, 0.8443, 0.678], ["O", 0.5432, 0.4667, 0.8495], ["Al", 0.9899, 0.6934, 0.7404], ["Sc", 0.3253, 0.0065, 0.6747], ["O", 0.9367, 0.4223, 0.9042], ["O", 0.1559, 0.8226, 0.6515], ["Sc", 0.4493, 0.3269, 0.6818], ["O", 0.2291, 0.7031, 0.8481], ["O", 0.7396, 0.542, 0.8997], ["O", 0.876, 0.8209, 0.9094], ["O", 0.8169, 0.8305, 0.6974], ["Al", 0.8391, 0.3333, 0.83], ["Al", 0.6582, 0.1628, 0.9478], ["N", 0.8141, 0.5385, 0.7478], ["Sc", 0.1111, 0.0984, 0.8301], ["Al", 0.1631, 0.676, 0.6718], ["O", 0.9423, 0.9938, 0.8598], ["O", 0.3393, 0.241, 0.8093], ["Sc", 0.1481, 0.5289, 0.8799]]}, "definitions": "The barrier for holes is the channel's valence edge less the insulator's, and that for electrons is the insulator's conduction edge less the channel's. By our own rule, the glass's valence edge passes over one filled level for every 20 anions, which in oxides usually puts it 0.2 to 0.7 eV under the highest, and with nitrogen can put it further. Its conduction edge passes over up to as many empty levels that are spread over fewer than ten atoms.", "run_times": ["r²SCAN and HSE06 on the channel's crystal (4 atoms): 11 s on 16 vCPUs (Intel Xeon).", "melt, quench and vibrations of the glass with PET-MAD, 6 runs (117 atoms): 1,244 to 2,709 s each on 4 vCPUs (AMD EPYC, Intel Xeon).", "r²SCAN relaxation of the glass in the DFT code, 6 runs (117 atoms): 104 to 461 s each on 16 vCPUs (AMD EPYC, Intel Xeon).", "levels of the glass in the DFT code, once with HSE06 and twice with dielectric-dependent PBE0, 6 runs (117 atoms): 221 to 596 s each on 16 vCPUs (AMD EPYC, Intel Xeon).", "melt and quench of the insulator on the channel with PET-MAD, 10 runs (298 atoms): 1,345 to 2,176 s each on 16 vCPUs (AMD EPYC).", "r²SCAN relaxation of the stack in the DFT code, 10 runs (388 atoms): 337 to 770 s each on 16 vCPUs (Intel Xeon)."]}